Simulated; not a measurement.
{"formula": "Ba2RuF8", "space_group": "C2/m", "property": "orbital make-up of the electronic states", "method": {"name": "r²SCAN, with Löwdin's projections of the states", "program": "our DFT code", "known_error": "In our tests on 61 crystals, our DFT code and VASP agreed within 0.05 eV on a centre and 1 point on a share nine times in ten, but another choice of orbitals often changes a share by 10 to 60% of itself, and typically moves a centre by 0.1 eV, or by 0.3 for an early metal's d and 0.7 for a metal's p."}, "notes": ["Our DFT code projects the states on free atoms' orbitals, made orthogonal by Löwdin's method, and our own script averages over energy, so counts and shares are approximate.", "A shell's centre is the mean energy of the middle 80% of its filled states, over all its element's atoms, and its marks are the means around their 10% and 90% points. Its count includes its share of the bonds, so a formally empty shell has one too.", "What a shell has below the lowest energy that is counted, as in the 2s bands of N, O and F, is left out, so its count can be short.", "Energies are from the valence-band top, and states are counted down to −12 eV, or −17 for Ba 5p. A shell may have gaps between its marks, so its centre is a mean and needn't be a level. Weight in a distant band can pull a mark far out, and the centre too.", "The shares of the highest filled and the lowest empty state are means over any states that are degenerate with them. Those within 0.3 eV can differ, since a flatter band nearby can outweigh that state.", "The rest of the states lies in shells that aren't named, such as most elements' outer s, or in no orbital, as between the atoms. Most metals' empty p shells aren't projected on, so their neighbours' counts and shares take in part of that weight.", "The empty d shell of Ba is projected on for the shares, and not for the counts.", "The d shell of Ba is wide enough to take in part of the neighbours' states, so its weight in the filled states can be too high.", "These states are calculated without spin–orbit coupling, which would split Ba 5p.", "The remaining notes are on the crystal's structure and ground state.", "r²SCAN can choose the wrong magnetic order, or give one to a crystal that really has none."], "caution": "The crystal's structure or ground state is in some doubt; see the notes after the results.", "values": {"filled_shells": {"Ba 5p": {"electrons_per_atom": 5.9, "centre_eV": -10.74, "lower_mark_eV": -10.9, "upper_mark_eV": -9.2}, "Ru 4d": {"electrons_per_atom": 5.6, "centre_eV": -3.84, "lower_mark_eV": -7.0, "upper_mark_eV": -0.2}, "F 2p": {"electrons_per_atom": 5.7, "centre_eV": -4.07, "lower_mark_eV": -6.3, "upper_mark_eV": -2.4}}, "shares_within_0.3_eV_of_the_valence_band_top_percent": {"Ru 4d": 73, "F 2p": 24, "Ba 5d": 1, "the rest": 2}, "shares_within_0.3_eV_of_the_conduction_band_bottom_percent": {"Ru 4d": 75, "F 2p": 23, "Ba 5d": 1, "the rest": 1}, "shares_of_the_highest_filled_state_percent": {"Ru 4d": 73, "F 2p": 25, "Ba 5d": 1, "the rest": 2}, "shares_of_the_lowest_empty_state_percent": {"Ru 4d": 74, "F 2p": 23, "Ba 5d": 1, "the rest": 2}}, "structure": {"cell": {"a": 10.683, "b": 7.989, "c": 4.94, "beta": 110.08}, "sites": [["Ba", "4i", 0.3356, 0, 0.6385], ["Ru", "2a", 0, 0, 0], ["F", "4i", 0.1071, 0, 0.7702], ["F", "4i", 0.4097, 0, 0.1922], ["F", "8j", 0.1191, 0.1691, 0.2455]], "relaxed_in": "r²SCAN", "starting_structure": "a calculated one from the Alexandria database"}, "ground_state": {"method": "r²SCAN", "program": "our DFT code", "energy_above_hull_meV_per_atom": 36, "magnetic_order": "antiferromagnetic", "kind_of_order_is_decided_in_this_method": false}, "notes_on_the_results": {"notes": ["The highest energy at which Ba 5p holds most of the states is −10.29 eV, and the next band begins 2.90 eV above that.", "The remaining notes are on the crystal's structure and ground state.", "The magnetic order is undecided, since the lowest states are too close to rank with confidence.", "The gap depends on the order: in r²SCAN and on the same k-points, another state, with a net moment of 2.0 μB per formula unit, has a gap that is 0.07 eV narrower.", "Without a U, the gap in r²SCAN of a compound with moments on an open d shell can be several times too narrow.", "The ground state leaves out spin–orbit coupling, which is strong on Ru, and can change or remove the moments, and with them the order and any gap."]}, "run_times": {"this_property": ["Our DFT code, r²SCAN single point with density of states, 2 runs (22 atoms, 5×5×5 k-mesh, 9×9×9 k-mesh for the density of states, spin-polarised): 1.8 to 2.2 min each on 16 vCPUs (AMD EPYC).", "Of these, the runs added for the analysis of the shells (methods run: r²SCAN) used 29 vCPU-minutes.", "Of these, the runs added for the analysis of the band edges (methods run: r²SCAN) used 35 vCPU-minutes.", "A calculation may also rest on runs that weren't added for it."]}}